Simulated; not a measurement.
{"formula": "Rb4Mg3H10", "space_group": "I4/mmm", "property": "band gap", "method": {"name": "HSE06, without phonons or spin–orbit coupling, but for the values that name the coupling", "program": "dft", "known_error": "In our tests on 150 semiconductors to which it gave 1 to 4 eV, HSE06 missed the measured gap by 0.3 eV on average, and was up to about 1 eV too narrow in ionic ones."}, "notes": ["HSE06's band edges were sought on its k-mesh, at points where the ground state's bands lie at or near their edges, and where its own levels pointed to a narrower gap. So a place that symmetry doesn't fix is usually taken from those bands, and is only rough.", "Coordinates of k are in the reciprocal axes of the conventional cell."], "caution": "The crystal's structure or ground state is in some doubt; see the notes after the results.", "values": {"band_gap_eV": 3.81, "gap_type": "indirect", "valence_top_at": "Γ", "conduction_bottom_at": "zone-boundary point k = (0.5, 0.5, 0)", "least_direct_gap_eV": 4.7, "least_direct_gap_at": "near k = (0.51, 0, 0.15)", "band_gap_with_spin_orbit_eV": 3.81}, "structure": {"cell": {"a": 4.117, "c": 30.527}, "sites": [["Rb", "4e", 0, 0, 0.2991], ["Rb", "4e", 0, 0, 0.4332], ["Mg", "2a", 0, 0, 0], ["Mg", "4e", 0, 0, 0.1341], ["H", "4c", 0, 0.5, 0], ["H", "4e", 0, 0, 0.0669], ["H", "4e", 0, 0, 0.1991], ["H", "8g", 0, 0.5, 0.1341]], "relaxed_in": "r²SCAN", "starting_structure": "a calculated one from the Alexandria database"}, "ground_state": {"method": "r²SCAN", "program": "dft", "energy_above_hull_meV_per_atom": 6, "band_gap_eV": 3.43, "magnetic_order": "none"}, "notes_on_the_results": {"notes": ["Spin–orbit coupling doesn't change the gap in r²SCAN on this structure, and so is taken not to change HSE06's.", "The remaining notes are on the crystal's structure and ground state.", "The crystal lies 6 meV per atom above another structure of this formula, one from the Materials Project in space group Cmce."]}, "run_times": {"this_property": ["HSE06 single point with band energies (17 atoms, 25 k-points, bands at 5 k-points): 11 s on 16 vCPUs (Intel Xeon).", "r²SCAN+SOC single point with band energies (17 atoms, 49 k-points, with a search for the band edges over many further k-points): 13 s on 16 vCPUs (Intel Xeon).", "Together these used 6.4 vCPU-minutes.", "Of these, the runs added for a study of the band edges with spin–orbit coupling (methods run: r²SCAN+SOC) used 3.5 vCPU-minutes.", "A calculation may also rest on runs that weren't added for it."]}}